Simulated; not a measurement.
{"formula": "Eu(OH)Cl", "space_group": "P6_3mc", "property": "band gap", "method": {"name": "HSE06, without phonons or spin–orbit coupling", "program": "our DFT code", "known_error": "In our tests on three rock-salt chalcogenides of divalent europium, HSE06's gap was 1 to 1.5 eV narrower than the measured one, and we have no test on its other compounds."}, "notes": ["The least direct gap is taken within one spin.", "With divalent europium this gap depends on the code: VASP's is usually about 0.3 eV narrower than our DFT code's.", "HSE06's band edges were sought on its k-mesh, at points where the ground state's bands lie at or near their edges, and where its own levels pointed to a narrower gap. So a place that symmetry doesn't fix is usually taken from those bands, and is only rough.", "HSE06 with spin–orbit coupling isn't set up here for magnets.", "Coordinates of k are in the reciprocal axes of the conventional cell.", "The remaining notes are on the crystal's structure and ground state.", "r²SCAN can make the volume of a compound of divalent Eu 5% too small.", "r²SCAN puts europium's filled 4f states too high, so the real gap may be much wider than r²SCAN's.", "r²SCAN can choose the wrong magnetic order, or give one to a crystal that really has none."], "caution": "The crystal's structure or ground state is in some doubt; see the notes after the results.", "values": {"band_gap_eV": 2.51, "gap_type": "indirect", "valence_top_at": "near k = (0.31, 0.31, 0)", "conduction_bottom_at": "Γ", "least_direct_gap_eV": 2.61, "least_direct_gap_at": "Γ", "band_gap_with_spin_orbit_eV": null}, "structure": {"cell": {"a": 4.104, "c": 9.864}, "sites": [["Eu", "2b", "1/3", "2/3", 0], ["O", "2a", 0, 0, 0.0665], ["H", "2a", 0, 0, 0.1645], ["Cl", "2b", "1/3", "2/3", 0.3098]], "relaxed_in": "r²SCAN", "starting_structure": "a calculated one, made by putting other elements into a structure from the Materials Project or the Crystallography Open Database and relaxing it with the learned potential PET-OMat"}, "ground_state": {"method": "r²SCAN", "program": "our DFT code", "energy_above_hull_meV_per_atom": 0, "band_gap_eV": 0.62, "magnetic_order": "ferromagnetic"}, "notes_on_the_results": {"notes": ["Both edges belong to the majority spin.", "The remaining notes are on the crystal's structure and ground state.", "Learned potentials relaxed some other structures of this formula and put them higher, and DFT didn't calculate them, so one may still be lower.", "Going by its formulas, the lowest mixture of competing phases holds more trivalent Eu than the crystal does. r²SCAN binds that ion too weakly, and so puts the crystal too low against that mixture."]}, "run_times": {"this_property": ["Our DFT code, HSE06 single point with band energies (8 atoms, 75 k-points, bands at 6 k-points, spin-polarised): 28 s on 16 vCPUs (Intel Xeon)."]}}